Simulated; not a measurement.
{"formula": "GdCmV2O8", "space_group": "I-4m2", "property": "electric field gradients and quadrupole couplings", "method": {"name": "r²SCAN", "program": "dft", "known_error": "In our tests on 74 crystals, none a known magnet or with a U, 83 quadrupole couplings lay typically 10% from the measured ones, but small ones can be far off, and in four salts with nearly degenerate d orbitals Fe's Mössbauer splittings were mostly 1.6 to 3 times too large."}, "notes": ["The gradients are for atoms at rest. Vzz is the tensor's principal value of largest size. A coupling is the size of eQVzz/h, for the isotope's tabulated quadrupole moment Q (Stone, IAEA, INDC(NDS)-0833, 2021). A site's number counts its element's sites in the structure's order.", "Spin–orbit coupling is left out, which can move the gradients at and beside Gd and Cm. In our tests it moved some heavy elements' by next to nothing, and Bi's in Bi₂Se₃ by over half.", "The gradient at Gd is less sure than the known error says: in our tests on three metals, Gd's was 0.4 to 1.6 times the measured one.", "The gradients are those of the magnetic state, whose order, uneven filling of the orbitals or slight distortion can give a site a gradient or an asymmetry that the structure's symmetry forbids. Where it makes a site's atoms differ, the largest is given. An NQR line leaves out the hyperfine field of that order, which would split it.", "The remaining notes are on the crystal's structure and ground state.", "Nearly all the compounds of Cm from which the hull is built are copies of like elements' compounds, so a missing competing phase is likelier than usual.", "The gap in r²SCAN is typically 20 to 30% too narrow, by our tests.", "With spin–orbit coupling a gap in r²SCAN is usually too narrow, so it needn't be nearer the real one than the gap without.", "r²SCAN can choose the wrong magnetic order, or give one to a crystal that really has none."], "values": {"sites": {"Gd": {"Vzz_1e21_V_per_m2": 4.57, "asymmetry": 0.0, "isotope": "155Gd", "quadrupole_coupling_size_MHz": 140, "highest_NQR_line_MHz": 70.2}, "Cm": {"Vzz_1e21_V_per_m2": null}, "V1": {"Vzz_1e21_V_per_m2": -4.52, "asymmetry": 0.0, "Vzz_axis": "along c", "isotope": "51V", "quadrupole_coupling_size_MHz": 5.69, "highest_NQR_line_MHz": 1.22}, "V2": {"Vzz_1e21_V_per_m2": -3.39, "asymmetry": 0.0, "Vzz_axis": "along c", "isotope": "51V", "quadrupole_coupling_size_MHz": 4.26, "highest_NQR_line_MHz": 0.912}, "O1": {"Vzz_1e21_V_per_m2": 2.0, "asymmetry": 0.71, "isotope": "17O", "quadrupole_coupling_size_MHz": 1.24, "highest_NQR_line_MHz": 0.344}, "O2": {"Vzz_1e21_V_per_m2": 1.95, "asymmetry": 0.78, "isotope": "17O", "quadrupole_coupling_size_MHz": 1.21, "highest_NQR_line_MHz": 0.331}}}, "structure": {"cell": {"a": 7.259, "c": 6.375}, "sites": [["Gd", "2a", 0, 0, 0], ["Cm", "2c", 0, 0.5, 0.25], ["V", "2b", 0, 0, 0.5], ["V", "2d", 0, 0.5, 0.75], ["O", "8i", 0.1804, 0, 0.6722], ["O", "8i", 0.3169, 0, 0.0811]], "relaxed_in": "r²SCAN", "starting_structure": "a guess, made by putting other elements into another crystal's structure, with its cell estimated from like compounds, by learned potentials and a fit to DFT's volumes"}, "ground_state": {"method": "r²SCAN", "program": "dft", "energy_above_hull_meV_per_atom": 1, "magnetic_order": "ferrimagnetic"}, "notes_on_the_results": {"notes": ["In 10²¹ V/m², Vzz comes out as +13.7 (asymmetry 0.00) at Cm. That isn't given as a value, since the f shell may be partly filled, and this calculation can't be relied on for which of its orbitals are filled.", "By Löwdin's projections, V1's d orbitals hold 3.27 electrons, and dxy + dx²−y² − (dxz + dyz)/2 − dz² is −0.02, with z along the axis of Vzz; V2's d orbitals hold 3.27 electrons, and dxy + dx²−y² − (dxz + dyz)/2 − dz² is −0.01, with z along the axis of Vzz. These counts move charge from anions to cations, so they compare only between sites with like neighbours, and to about 0.03 electron. A positive imbalance makes Vzz more positive, but uneven p orbitals, which aren't counted, often outweigh it."]}, "run_times": {"this_property": ["r²SCAN single point with electric field gradients (12 atoms, 6×6×6 k-mesh, spin-polarised): 59 s on 4 vCPUs (Intel Xeon).", "r²SCAN single point (12 atoms, 6×6×6 k-mesh, spin-polarised): 67 s on 4 vCPUs (Intel Xeon).", "Together these used 8.4 vCPU-minutes."]}}